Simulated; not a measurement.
{"film": "amorphous Al₂SiO₅", "guest": "In", "method": "Plane-wave PAW DFT in our DFT code, at Γ, in fixed periodic cells with one added atom of the guest. Many starts were proposed by a learned potential, and r²SCAN found every structure here, with a cutoff of 330 eV, coarse grids and a held total spin. Energies are single points at those structures, with a free spin and the program's search for lower electronic states, in r²SCAN, r²SCAN+rVV10 and PBEsol at 570 eV, and in HSE06 and DD-PBE0 at 510 eV. (The cutoffs are smooth, and the program's warnings quote their upper ends, 10% higher.) Another method may prefer another site, spin or path than r²SCAN's. DD-PBE0 is PBE0 with 1/ε∞ of exact exchange, here 0.39. A full shell with a wide gap was tested for a magnetic state only in r²SCAN. There is no spin–orbit coupling, and no thermal or zero-point term. A cell's highest filled and lowest empty Kohn–Sham levels are given where they lie at the guest, shifted for its images, which can put them outside the gap.", "cells": "The film is modelled by 6 periodic cells, with no surface, which were chosen from 8 for a low energy, a wide gap and few dangling bonds. First the learned potential PET-MAD-S 1.6 quenched them from the melt at a median rate of about 70 K/ps, with springs to keep hot anions from pairing. r²SCAN, in an earlier build of our DFT code, then aged each by keeping whichever of over 100 local disturbances lowered it, and r²SCAN+rVV10 relaxed it to zero stress. This record uses 2 of them.", "check_against_measurements": "We found no measured energy of solution or charge level to check these against. Ten ions' bonds in silica, two silicate glasses and As₂Se₃ were a mean of 3.7% from those in X-ray absorption, and mostly too long, which missed our mark of 3%. The measured ions have compensating charges nearby, which these lack, and six are in a glass of another composition.", "known_errors": "Cells scatter by a median 0.14 eV, and in 10 trials another seed's first search moved the stablest energy by a mean of 0.15 eV (each about 6% of a typical one), and at worst by 0.65 eV. In cells four times as large, 9 energies at charge +1 moved by a mean of 0.02 eV (about 1%), 16 at +2 by 0.10 eV (2%), and 10 at higher charges by 0.25 eV (5%), and at worst by 0.53 eV. About a tenth of charged sites have a potential that is centred away from the guest, and can be further off. VASP's r²SCAN, at the same structures, differed from 21 energies of solution by a mean of 0.04 eV (1.5%). A search twice as hard found a site over 0.1 eV lower for 16 of 81 charges, and ended that much higher for 3. Real films have rarer and deeper sites, and other defects, than a few small cells do, and their density may differ.", "film_alone": {"atoms_in_a_cell": {"Al": 28, "O": 70, "Si": 14}, "density_g_per_cm3": 2.85, "r²SCAN_permittivity_at_Γ_as_a_median_of_three_cells": {"static": 6.53, "optical": 2.55}, "gap_at_Γ_eV": {"r²SCAN": 4.64, "r²SCAN+rVV10": 4.55, "PBEsol": 3.92, "HSE06": 5.75, "DD-PBE0": 7.94}}, "definitions": "An energy of solution is that of moving one atom from its own crystal (tetragonal In, relaxed in each semilocal method on a dense mesh), or from the vacuum, to the lowest site found in a cell. Any electrons go to or from the middle of that method's gap. A real contact sets another Fermi level, and each eV higher adds the charge × 1 eV, so a negative energy needn't mean that the metal dissolves. A charge is the whole cell's, and needn't be the guest's oxidation state. Its images are corrected by Kumagai and Oba's scheme. Charges from 0 to +3 were tried. A learned potential relaxed over 100 starts in a cell, in its voids and its bonds, and at each charge r²SCAN relaxed the lowest few and some others. In cell 1 r²SCAN also started from low sites found there for Mo and Ag. In cell 2 r²SCAN also started from low sites found there for Ir, Mg and La. The guest replaces no atom, so a slow reaction with the film could end lower. A charge has values only if r²SCAN leaves no loose electron, hole or spin in the film in at least half of the cells, though the film's own bonds may take up or give a pair of electrons. A level under 0 or over the gap lies in a band. Two of the film's atoms count as bonded up to 0.33 Å over their covalent radii's sum, unless both are Si, Ge, B or P and they share two or more N, O or C neighbours. A bond is listed as broken or made only if their distance also changes by over 0.5 Å, and a metal's contacts with metals, Si or Ge aren't listed.", "stablest_charge_at_mid-gap": {"r²SCAN": "+1", "r²SCAN+rVV10": "+1", "PBEsol": "+1", "HSE06": "+1", "DD-PBE0": "+1"}, "its_mean_energy_of_solution_eV": {"from_its_crystal": {"r²SCAN": 0.52, "r²SCAN+rVV10": 0.3, "PBEsol": 0.49}, "from_the_free_atom": {"r²SCAN": -1.88, "r²SCAN+rVV10": -2.35, "PBEsol": -2.24, "HSE06": -1.79, "DD-PBE0": -2.09}}, "references'_moments_μB": {"the_free_atom": 1.0}, "mean_charge_levels_over_the_valence_edge_eV": {"r²SCAN": {"+3/+1": 1.52, "+1/0": 3.91}, "r²SCAN+rVV10": {"+3/+1": 1.51, "+1/0": 3.89}, "PBEsol": {"+3/+1": 1.21, "+1/0": 3.66}, "HSE06": {"+3/+1": 2.37, "+1/0": 4.76}, "DD-PBE0": {"+3/+1": 3.69, "+1/0": 6.05}}, "methods_agree_on": {"the_stablest_charge": true, "the_sign_from_its_crystal": true, "the_sign_from_the_free_atom": true}, "by_charge": {"0": {"mean_from_its_crystal_eV": {"r²SCAN": 2.11, "r²SCAN+rVV10": 1.91, "PBEsol": 2.18}, "mean_from_the_free_atom_eV": {"r²SCAN": -0.29, "r²SCAN+rVV10": -0.73, "PBEsol": -0.54, "HSE06": 0.1, "DD-PBE0": -0.01}, "r²SCAN_lowest_sites": {"cell 1": {"from_its_crystal_eV": 2.5, "film's_bonds_changed": {"broken": {"Al–O": 4, "Si–O": 1}, "made": {"Al–O": 3, "Si–O": 1}}, "neighbours_Å": "O 2.56, O 2.60, Al 2.91", "guest's_Bader_charge_e": 0.56, "cell's_moment_μB": 1.0, "guest's_Hirshfeld_moment_μB": 0.4, "highest_filled_level": {"over_the_film's_valence_edge_eV": 2.55, "share_on_the_guest": 0.38}, "lowest_empty_level": {"over_the_film's_valence_edge_eV": 4.06, "share_on_the_guest": 0.37}, "atoms_within_3.6_Å_of_the_guest_xyz": "O 0.16 -2.24 -1.24; O -0.64 2.50 0.32; O -1.77 -0.68 -2.04; O 0.00 -0.70 2.75; Al 1.59 0.20 -2.43; O 1.95 0.84 2.19; Si -0.60 -1.65 -2.54; O -2.45 0.34 1.90; O 2.12 2.49 0.26; Si 0.78 3.42 0.20; Si -1.75 2.97 -0.78; Si 0.92 0.49 3.39"}, "cell 2": {"from_its_crystal_eV": 1.72, "film's_bonds_changed": {"broken": {"Si–O": 1}, "made": {"Al–O": 1, "Si–O": 1}}, "neighbours_Å": "O 2.18, O 2.60, Al 2.89", "guest's_Bader_charge_e": 0.33, "cell's_moment_μB": 1.0, "guest's_Hirshfeld_moment_μB": 0.44, "highest_filled_level": {"over_the_film's_valence_edge_eV": 3.4, "share_on_the_guest": 0.42}, "lowest_empty_level": {"over_the_film's_valence_edge_eV": 4.75, "share_on_the_guest": 0.32}, "atoms_within_3.6_Å_of_the_guest_xyz": "O 0.95 -0.36 -1.93; O -0.19 -2.53 0.56; Al 1.66 0.28 2.35; O -0.67 2.88 0.36; O 0.99 -1.46 2.67; O -3.03 1.24 0.32; Si 1.04 -2.70 1.59; O 1.18 2.14 2.33; Al 0.90 3.26 0.86; Al -1.94 -2.76 0.89; Al 0.22 -0.62 -3.52; Al 2.53 0.18 -2.54; O -2.97 -0.07 -2.03"}}}, "+1": {"mean_from_its_crystal_eV": {"r²SCAN": 0.52, "r²SCAN+rVV10": 0.3, "PBEsol": 0.49}, "mean_from_the_free_atom_eV": {"r²SCAN": -1.88, "r²SCAN+rVV10": -2.35, "PBEsol": -2.24, "HSE06": -1.79, "DD-PBE0": -2.09}, "r²SCAN_lowest_sites": {"cell 1": {"from_its_crystal_eV": 0.69, "charge_correction_in_that_eV": 0.39, "film's_bonds_changed": {"broken": {"Al–O": 8, "Si–O": 2}, "made": {"Al–O": 9, "Si–O": 2}}, "neighbours_Å": "O 2.32, O 2.52, O 2.65", "guest's_Bader_charge_e": 0.86, "cell's_moment_μB": 0, "highest_filled_level": {"over_the_film's_valence_edge_eV": 0.72, "share_on_the_guest": 0.49}, "atoms_within_3.6_Å_of_the_guest_xyz": "O 0.03 1.93 1.30; O 2.12 -0.43 1.28; O 0.42 2.29 -1.26; O -2.75 -0.18 -0.09; O 1.34 -2.46 -0.33; O -1.56 0.68 -2.39; Al 1.09 2.86 0.27; Si -0.34 1.81 -2.61; O -1.05 -2.82 1.10; O -2.17 -0.92 2.47; Al -0.10 -3.42 -0.15; Al -0.67 -0.76 -3.27; O 2.72 2.19 0.37; O 0.61 0.69 -3.40; Si -0.06 1.95 2.94; O -1.86 -1.83 -2.38; Al -3.02 -0.56 -1.80; Si -1.18 -2.19 2.55; Al 1.97 -2.24 -1.94; Si -3.26 -0.35 1.43; Al 2.60 -2.25 1.05"}, "cell 2": {"from_its_crystal_eV": 0.34, "charge_correction_in_that_eV": 0.26, "film's_bonds_changed": {"broken": {"Al–O": 2, "Si–O": 1}, "made": {"Al–O": 1, "Si–O": 1}}, "neighbours_Å": "O 2.42, O 2.47", "guest's_Bader_charge_e": 0.87, "cell's_moment_μB": 0, "highest_filled_level": {"over_the_film's_valence_edge_eV": 0.8, "share_on_the_guest": 0.52}, "atoms_within_3.6_Å_of_the_guest_xyz": "O -2.11 -0.85 -0.82; O 0.05 -1.57 -1.90; O 2.08 0.21 1.98; O 0.31 -1.49 2.44; O 2.69 1.00 -0.48; O 0.65 1.99 -2.25; O 1.24 -2.86 0.11; Si 2.56 1.45 1.07; O 1.44 2.63 1.12; Al -1.64 -1.31 -2.45; O -1.22 2.75 1.22; Si -3.29 -0.03 -0.14; Si 1.13 -2.71 -1.49; O -3.08 -0.07 1.49; O -1.30 0.40 -3.18; Al 0.23 -3.09 1.54; O -3.07 1.59 -0.23; Si 1.90 -1.10 2.84"}}}, "+2": {"mean_from_its_crystal_eV": {"r²SCAN": 1.41, "r²SCAN+rVV10": 1.14, "PBEsol": 1.24}, "mean_from_the_free_atom_eV": {"r²SCAN": -0.99, "r²SCAN+rVV10": -1.51, "PBEsol": -1.48, "HSE06": -1.13, "DD-PBE0": -1.58}, "r²SCAN_lowest_sites": {"cell 1": {"from_its_crystal_eV": 1.26, "charge_correction_in_that_eV": 0.9, "film's_bonds_changed": {"broken": {"Al–O": 2}, "made": {"Al–O": 3, "Si–O": 1}}, "neighbours_Å": "O 2.16, O 2.17, O 2.31, O 2.56", "guest's_Bader_charge_e": 1.42, "cell's_moment_μB": 1.0, "guest's_Hirshfeld_moment_μB": 0.51, "highest_filled_level": {"over_the_film's_valence_edge_eV": 0.56, "share_on_the_guest": 0.47}, "lowest_empty_level": {"over_the_film's_valence_edge_eV": 1.76, "share_on_the_guest": 0.47}, "atoms_within_3.6_Å_of_the_guest_xyz": "O 1.90 -0.31 0.99; O -0.34 1.80 1.17; O 0.25 1.85 -1.36; O 0.79 -2.34 -0.70; O 0.34 -1.96 2.04; Al 0.51 3.00 0.06; Si -0.44 1.41 -2.78; O -3.13 -0.10 -0.30; O -2.19 -0.92 2.06; Al 1.98 -2.31 0.86; O -1.77 0.45 -2.61; Si -1.26 -2.29 1.97; O 0.48 0.10 -3.29; Al -0.95 -3.07 -0.95; Si -0.30 1.76 2.85; O 2.30 2.48 0.42; O -1.88 -2.00 -2.06; O 0.42 0.49 3.39; O -1.63 -3.02 0.61; Al 1.64 -0.68 3.00; Al 3.08 1.05 1.29"}, "cell 2": {"from_its_crystal_eV": 1.56, "charge_correction_in_that_eV": 0.96, "film's_bonds_changed": {"broken": {"Si–O": 1}, "made": {"Si–O": 1}}, "neighbours_Å": "O 2.11, O 2.34, O 2.55, O 2.66", "guest's_Bader_charge_e": 1.43, "cell's_moment_μB": 1.0, "guest's_Hirshfeld_moment_μB": 0.5, "highest_filled_level": {"over_the_film's_valence_edge_eV": 0.35, "share_on_the_guest": 0.46}, "lowest_empty_level": {"over_the_film's_valence_edge_eV": 1.31, "share_on_the_guest": 0.47}, "atoms_within_3.6_Å_of_the_guest_xyz": "O 1.14 -0.45 -1.71; O -0.16 -2.21 0.74; O 1.69 -0.86 1.71; O -0.33 2.58 0.54; O -2.56 1.06 0.44; Si 1.28 -2.42 1.48; O -2.58 -0.17 -1.81; Al 0.43 -0.73 -3.37; Al -2.03 2.73 0.77; O 1.56 2.05 2.45; Al -1.79 -2.90 1.02; Al 2.34 0.43 2.68; Al 1.19 3.23 1.00"}}}, "+3": {"mean_from_its_crystal_eV": {"r²SCAN": 2.12, "r²SCAN+rVV10": 1.82, "PBEsol": 1.99}, "mean_from_the_free_atom_eV": {"r²SCAN": -0.28, "r²SCAN+rVV10": -0.82, "PBEsol": -0.74, "HSE06": -0.77, "DD-PBE0": -1.54}, "r²SCAN_lowest_sites": {"cell 1": {"from_its_crystal_eV": 1.75, "charge_correction_in_that_eV": 1.65, "film's_bonds_changed": {"broken": {"Al–O": 5, "Si–O": 1}, "made": {"Al–O": 5, "Si–O": 1}}, "neighbours_Å": "O 2.04, O 2.09, O 2.12, O 2.19", "guest's_Bader_charge_e": 1.98, "cell's_moment_μB": 0, "lowest_empty_level": {"over_the_film's_valence_edge_eV": 2.26, "share_on_the_guest": 0.35}, "atoms_within_3.6_Å_of_the_guest_xyz": "O 0.63 -0.83 1.75; O 0.91 -1.08 -1.54; O -1.10 1.60 -0.85; O 0.92 1.71 1.01; O -0.63 -2.61 0.08; O -1.87 1.45 1.68; Al 1.81 0.62 2.20; Al -1.18 2.71 0.65; O -1.37 -0.20 -2.78; Al 0.41 -2.80 -1.33; Si -2.08 1.16 -2.12; Al 0.40 -2.76 1.72; Al 0.24 -0.82 -3.23; O 3.23 -0.02 1.12"}, "cell 2": {"from_its_crystal_eV": 2.49, "charge_correction_in_that_eV": 2.15, "film's_bonds_changed": {"broken": {"Al–O": 2, "Si–O": 1}, "made": {"Si–O": 1}}, "neighbours_Å": "O 2.07, O 2.13, O 2.25, O 2.26, O 2.28", "guest's_Bader_charge_e": 2.02, "cell's_moment_μB": 0, "lowest_empty_level": {"over_the_film's_valence_edge_eV": 2.02, "share_on_the_guest": 0.3}, "atoms_within_3.6_Å_of_the_guest_xyz": "O 1.13 -0.48 -1.67; O -1.84 0.58 0.89; O -0.16 -2.14 0.65; O 1.65 -0.66 1.38; O -0.03 2.24 0.41; O -2.40 -0.21 -1.72; Si 1.33 -2.29 1.34; Al -1.74 2.37 0.83; Al 0.49 -0.87 -3.36; Al -3.05 -0.39 1.68; Al 1.41 3.06 0.97; O 1.73 1.93 2.46"}}}}, "doubts": ["Some of these results are doubtful; see the notes after them."], "notes_on_the_results": {"doubts": ["At charge +1 in cell 1, the film ends 0.11 eV lower in r²SCAN once the guest is taken out again, and that gain isn't counted."]}, "run_times": ["the guest's starting places, by geometry alone, 2 runs: 5 to 6 s each on 4 vCPUs (AMD EPYC 9755).", "relaxations with a learned potential, and not DFT, 16 runs (113 atoms): 4 to 19 s each on one shared H100.", "relaxations at each charge, in r²SCAN at the searches' cutoff, in our DFT code, 2 runs (113 atoms): 65 to 66 s each on one H100.", "relaxations at each charge, in r²SCAN at the searches' cutoff, in our DFT code, 9 runs (113 atoms): 162 to 531 s each on 4 vCPUs (AMD EPYC 9755).", "single points in r²SCAN, then r²SCAN+rVV10, then PBEsol, with the search for lower states, in our DFT code, 10 runs (112 to 113 atoms): 40 to 229 s each on 8 vCPUs (AMD EPYC, AMD EPYC 9755).", "single points in HSE06, then DD-PBE0, with the search for lower states, in our DFT code, 2 runs (112 atoms): 13 to 15 s each on one H200.", "relaxations of the film with the guest taken out, in r²SCAN at the searches' cutoff, in our DFT code, 2 runs (112 atoms): 307 to 457 s each on 4 vCPUs (AMD EPYC 9755).", "single points in r²SCAN, with the search for lower states, in our DFT code, 2 runs (112 atoms): 125 to 130 s each on 8 vCPUs (AMD EPYC 9755).", "single points in HSE06, then DD-PBE0, with the search for lower states, in our DFT code, 8 runs (113 atoms): 14 to 47 s each on one H100.", "the free atom in r²SCAN, in our DFT code (1 atoms): 252 s on 8 vCPUs (AMD EPYC).", "the free atom in r²SCAN+rVV10, in our DFT code (1 atoms): 210 s on 8 vCPUs (AMD EPYC).", "the free atom in PBEsol, in our DFT code (1 atoms): 164 s on 8 vCPUs (AMD EPYC).", "the free atom in HSE06, in our DFT code (1 atoms): 143 s on 8 vCPUs (AMD EPYC).", "the free atom in DD-PBE0, in our DFT code (1 atoms): 332 s on 8 vCPUs (Intel Xeon).", "the guest's own crystal, relaxed in r²SCAN, in our DFT code (1 atoms): 46 s on 8 vCPUs (AMD EPYC).", "the guest's own crystal, relaxed in r²SCAN+rVV10, in our DFT code (1 atoms): 32 s on 8 vCPUs (AMD EPYC).", "the guest's own crystal, relaxed in PBEsol, in our DFT code (1 atoms): 26 s on 8 vCPUs (AMD EPYC)."]}